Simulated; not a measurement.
{"formula": "Sr5Ca3Mn6Fe2O24", "space_group": "Pm", "property": "magnetic ground state among collinear orders", "method": {"name": "r²SCAN+U (U = 1.7 eV on Mn and 2.5 eV on Fe)", "program": "dft", "known_error": "On oxides and halides with a U in our tests, it told rightly whether a magnet has a net moment or is an antiferromagnet in 158 of 184, missed measured ordered moments by 0.3 μB on average, and gave an order to 10 of 11 that really have none. Its competing phases and elements may have used any of our builds. Put on one zero, their energies agreed within 0.13 meV per atom in nine of ten, but about one magnetic run in fifty ended in another state."}, "notes": ["The moments are spins alone, and a site's is that within a sphere whose radius is about 0.4 of its atom's shortest bond.", "A label such as Mn1 counts that element's sites, in the structure's order.", "The polarisation is averaged over about 0.1 eV."], "caution": "Some of these results are doubtful; see the notes after them.", "values": {"magnetic_order": "ferrimagnetic", "kind_of_order_is_decided_in_this_method": false, "net_moment_μB_per_formula_unit": 14.0, "magnetisation_T": 0.37, "site_moments_μB": {"Mn1": 2.65, "Mn2": -2.53, "Mn3": 2.66, "Fe": 3.44}, "spin_polarisation_at_fermi_level_percent": 76, "whole_band_gap_of_the_insulating_spin_eV": 0.64, "list_of_orders": [{"order": "the ground state's order (spins opposed in none of the Mn2–Mn2 pairs at 3.75 Å, all of the Mn2–Mn3 pairs at 3.76 Å, none of the Fe–Mn1 pairs at 3.76 Å, all of the Mn1–Mn2 pairs at 3.77 Å and all at 3.80 Å)", "energy_meV_per_magnetic_atom": -22}, {"order": "parallel spins", "energy_meV_per_magnetic_atom": 0}, {"order": "spins opposed in none of the Mn2–Mn2 pairs at 3.75 Å, all of the Mn2–Mn3 pairs at 3.76 Å, none of the Fe–Mn1 pairs at 3.76 Å, none of the Mn1–Mn2 pairs at 3.77 Å and all at 3.80 Å", "energy_meV_per_magnetic_atom": 0.4}, {"order": "Fe opposed to Mn (spins opposed in none of the Mn2–Mn2 pairs at 3.75 Å, none of the Mn2–Mn3 pairs at 3.76 Å, all of the Fe–Mn1 pairs at 3.76 Å, none of the Mn1–Mn2 pairs at 3.77 Å and none at 3.80 Å)", "energy_meV_per_magnetic_atom": 37}, {"order": "spins opposed in all of the Mn2–Mn2 pairs at 3.75 Å, all of the Mn2–Mn3 pairs at 3.76 Å, all of the Fe–Mn1 pairs at 3.76 Å, all of the Mn1–Mn2 pairs at 3.77 Å and all at 3.80 Å", "energy_meV_per_magnetic_atom": 57}]}, "structure": {"cell": {"a": 7.617, "b": 7.556, "c": 7.575, "beta": 90.06}, "sites": [["Sr", "1a", 0, 0, 0], ["Sr", "1a", 0.0073, 0, 0.5006], ["Sr", "1a", 0.5025, 0, 0.5005], ["Sr", "1b", -0.0026, 0.5, 0.4997], ["Sr", "1b", 0.9861, 0.5, 0.9993], ["Ca", "1a", 0.4952, 0, 1.0005], ["Ca", "1b", 0.4996, 0.5, 0.5], ["Ca", "1b", 0.4842, 0.5, 0.999], ["Mn", "2c", 0.2499, 0.2517, 0.249], ["Mn", "2c", 0.2503, 0.2519, 0.7506], ["Mn", "2c", 0.7435, 0.2512, 0.7507], ["Fe", "2c", 0.7437, 0.251, 0.2496], ["O", "1a", 0.2609, 0, 0.2714], ["O", "1a", 0.2653, 0, 0.7288], ["O", "1a", 0.7218, 0, 0.784], ["O", "1a", 0.7279, 0, 0.219], ["O", "1b", 0.2395, 0.5, 0.2159], ["O", "1b", 0.2346, 0.5, 0.7835], ["O", "1b", 0.758, 0.5, 0.7183], ["O", "1b", 0.7529, 0.5, 0.278], ["O", "2c", -0.0032, 0.2373, 0.7634], ["O", "2c", 0.2391, 0.2767, 0.5004], ["O", "2c", 0.2714, 0.223, -0.0004], ["O", "2c", 0.4959, 0.2746, 0.7325], ["O", "2c", 0.4952, 0.2689, 0.2676], ["O", "2c", 0.7232, 0.2812, -0.0019], ["O", "2c", 0.7586, 0.2228, 0.5018], ["O", "2c", 0.998, 0.242, 0.2372]], "relaxed_in": "r²SCAN+U (U = 1.7 eV on Mn and 2.5 eV on Fe)", "starting_structure": "a calculated one from the Materials Project"}, "ground_state": {"method": "r²SCAN+U", "program": "dft", "energy_above_hull_meV_per_atom": 41}, "notes_on_the_results": {"notes": ["By their coarse meshes of k-points, the list's energies can be several meV off.", "The magnetic order is undecided, since the lowest states are too close to rank with confidence. One of them has opposed spins and no net moment, and the values are for another. Spins are opposed in all of the Mn2–Mn3 pairs at 3.76 Å and in none of the Mn3–Mn3 pairs at 3.76 Å. The pairs that O bridges at over 140° are Mn–O–Mn at 3.75 to 3.86 Å (162 to 171°), 4/7 opposed; Fe–O–Fe at 3.76 Å (166°) and 3.79 Å (164°), all parallel; and Fe–O–Mn at 3.76 to 3.86 Å (163 to 173°), all parallel.", "This is the lowest state found from 67 collinear starts. The list's distances and energies, per Mn or Fe atom, are from rougher runs with fewer k-points, on one structure close to the final one. With the two compared states relaxed and with the full k-points, this state lies 17.3 meV per Mn or Fe atom below parallel spins. The list leaves out further states, from +4.9 up.", "The electrons with a U may settle in several states, and this is the lowest that a search found in this cell.", "It is a half-metal, with its gap in the minority spin. The polarisation's average reaches an edge of that gap, so the polarisation isn't a half-metal's 100% in the other spin, and the crystal may only be near one.", "The crystal comes out as a metal with its U, which suits insulators: a U favours moments, and an order of charges or orbitals that would open a gap can be missed."]}}